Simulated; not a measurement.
{"formula": "RbAgUS3", "space_group": "Cmcm", "property": "a calculation that gave no result", "of": {"calculation": "a core-hole calculation", "settings": {"element": "U", "functional": "hse06"}}, "method": {"name": "a core-hole calculation in HSE06, for the crystal as relaxed in r²SCAN+rVV10", "program": "dft"}, "notes": ["The remaining notes are on the crystal's structure and ground state.", "A partly filled 5f shell has several states in r²SCAN, and a calculation can end in one that is up to 0.1 eV per atom above the lowest, with another gap and another ranking of the magnetic orders.", "The ground state's moments on uranium are the spins alone, without the orbital moments that spin–orbit coupling brings. The real moments on uranium, and their order, may be quite different, or they may vanish.", "r²SCAN puts the filled 5f levels of uranium too high and the empty ones too low, so the real gap may be much wider than r²SCAN's.", "r²SCAN+rVV10 can choose the wrong magnetic order, or give one to a crystal that really has none."], "caution": "The crystal's structure or ground state is in some doubt; see the notes after the results.", "structure": {"cell": {"a": 4.108, "b": 14.315, "c": 10.503}, "sites": [["Rb", "4c", 0, 0.2587, 0.25], ["Ag", "4c", 0, 0.5461, 0.25], ["U", "4a", 0, 0, 0], ["S", "4c", 0, 0.9408, 0.25], ["S", "8f", 0, 0.376, 0.5401]], "relaxed_in": "r²SCAN+rVV10", "starting_structure": "a measured one from the Crystallography Open Database"}, "ground_state": {"method": "r²SCAN+rVV10", "program": "dft", "energy_above_hull_meV_per_atom": 0, "magnetic_order": "antiferromagnetic"}, "notes_on_the_results": {"notes": ["The electrons did not reach self-consistency.", "The remaining notes are on the crystal's structure and ground state.", "In its magnetic order, a distortion shifts atoms by up to 0.01 Å, which is averaged out in the structure that is given."]}, "run_times": {"this_calculation": ["HSE06 single point, with its SCF unconverged, 2 runs (12 atoms, 24 k-points, spin-polarised): 47 to 69 s each on 16 vCPUs (AMD EPYC)."]}}